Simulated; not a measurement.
{"fragment": "SiHCl", "formula": "SiHCl", "face": "tetragonal WSi₂(112)", "about": "Part of a network of reactions for the thermal atomic layer deposition of WSi2 on itself. The slab was cut from the crystal at rev-vdW-DF2's lattice (a = 3.226, c = 7.858 Å), and is 8.4 Å thick, with its lowest 57% of atoms held and Si outermost. In rev-vdW-DF2 it had the lowest surface energy of 19 endings of 9 low-index faces that aren't polar, each in its smallest cell, at chemical potentials midway between those of the film's equilibria with its two neighbouring solids. In rev-vdW-DF2's tests of this slab with Cl, CO and an adatom, a finer k-mesh than the energies' moved an energy of adsorption by up to 0.005 eV (0.3%), a wider cell (where the site was the same) by 0.04 eV (2.4%), and more held layers by 0.09 eV (5.5%), where the percentages are of those energies' mean size. Its outer atoms shift off their symmetric places, in patterns that lie within 0.02 eV a cell of one another. The film is taken to be this form of the crystal, though it may grow in another, or be amorphous.", "method": "Plane-wave PAW DFT. rev-vdW-DF2 made the structures and vibrations, from starts that learned potentials proposed, and r²SCAN+rVV10, optB88-vdW and RPBE are single points on those structures. optB88-vdW is close kin to rev-vdW-DF2, so their agreement shows little, and RPBE has no dispersion, so it binds large fragments too weakly. A star marks what is adsorbed. Each fragment is alone in its cell on a clean face, where a film that grows is crowded and rough. Energies are electronic, with no zero-point energy unless they say so. The slab is W24Si60, with its lowest 48 atoms held, in a cell of 1.24 nm² by 25 Å, with a dipole correction. Its k-mesh is 2×2 shifted for structures and 3×3 for energies, which are extrapolated from a Gaussian smearing of 0.2 eV. Each energy had a search for lower electronic states. rev-vdW-DF2's also tested for a magnet, and the other methods have spin only where it found one. Free molecules and solids were relaxed in rev-vdW-DF2 too, in cells and meshes of their own, and each method has one cutoff for them and the slab. Atoms count as bonded within 1.22 times the sum of their covalent radii plus 0.1 Å, and hollows of different stacking aren't told apart. Wavenumbers are with the slab held still, so by the reduced mass the stretch of a bond to one of its atoms is too low, by up to about half where that atom is much the lighter.", "search": "The learned potential PET-MAD relaxed 40 starts, which were made by docking it at random sites. It then tried 16 changes to the lowest. Another learned potential relaxed 96 more starts. DFT relaxed 5 of the proposed structures.", "known_errors": ["Against 9 binding energies of H, O and small molecules on Ru, Rh and Ir, derived from measurements, the mean absolute error was 0.33 eV (29% of the mean size) in rev-vdW-DF2, 0.49 (43%) in r²SCAN+rVV10, 0.33 (29%) in optB88-vdW and 0.29 (25%) in RPBE. In rev-vdW-DF2, all of them were too strong. RPBE's error is mostly that of NH₃ and two alkanes, which it binds too weakly or not at all. In rev-vdW-DF2, 7 differences between them of over 0.2 eV (0.61 on average) were 25% off, and 100% had the right sign. So rev-vdW-DF2 missed our pass mark (0.2 eV and 25%, with differences under 50% off and 85% right in sign). Trends between faces are barely tested. No measured case had a halogen, a precursor or a large ligand, or was on Mo or a compound.", "A random 75 early fragments were searched again, about three times as hard and from another seed. In rev-vdW-DF2 that found a state over 0.1 eV lower (3% of a mean formation energy) in 6 of them, by at most 0.8 eV. The larger ones among them had had about 50 to 65 starts on PET-MAD, where later ones have 112."], "first_starts_that_became_something_else_on_PET-MAD": {"SiH* + Cl*": 2, "SiCl* + H*": 2}, "formation_energy_eV": {"reaction": "SiH4(g) + HCl(g) → SiHCl* + 2 H2(g)", "rev-vdW-DF2": -1.53, "r²SCAN+rVV10": -1.64, "optB88-vdW": -1.51, "RPBE": -0.93, "range": "0.71 eV, 51% of their mean size (0.13 eV without RPBE)", "signs": "agree"}, "in_rev-vdW-DF2": {"bonded": "Si to 1 Si and 1 W", "bonds_to_the_slab_Å": {"Si1–Si(s)": [2.28], "Si1–W(s)": [2.57]}, "own_bonds_Å": {"Si1–H2": 1.5, "Si1–Cl3": 2.1}, "bader_charge_e": 0.02, "bader_charges_e": {"Si1": 1.4, "H2": -0.62, "Cl3": -0.76}, "work_function_eV": {"clean": 4.63, "with_it": 4.81}, "d_band_centre_of_the_bonded_atoms_when_clean_eV": -0.31, "largest_move_of_a_slab_atom_Å": 0.23, "wavenumbers_cm-1": "42 73 132 228 306 497 513 744 2113", "poses_and_their_eV_above_it_on_the_structures_mesh": [["Si to 1 Si and 1 W", 0.0], ["Si to 1 Si and 1 W", 0.03], ["Si to 2 Si and 1 W", 0.08], ["Si to 2 Si", 0.09], ["Si to 2 Si", 0.21]], "structure_Å": "Si1 0.00 0.00 1.36; H2 1.04 -0.56 2.28; Cl3 -1.14 1.29 2.55; W(s) 0.34 0.40 -1.16; Si(s) -1.16 -1.52 0.11"}, "run_times": ["a search for a fragment's poses with the learned potential PET-MAD (87 atoms): 210 s on 16 vCPUs (AMD EPYC).", "relaxations with a learned potential, and not DFT (87 atoms): 14 s on one shared H100.", "rev-vdW-DF2 relaxation of a slab, 6 runs (84 to 87 atoms): 26 to 90 s each on 16 vCPUs (AMD EPYC).", "rev-vdW-DF2 single point on a slab, with a search for lower electronic states, 3 runs (84 to 87 atoms): 16 to 255 s each on 16 vCPUs (AMD EPYC).", "r²SCAN+rVV10 single point on a slab, with a search for lower electronic states, 2 runs (84 to 87 atoms): 82 to 103 s each on 16 vCPUs (AMD EPYC).", "optB88-vdW single point on a slab, with a search for lower electronic states, 2 runs (84 to 87 atoms): 29 to 38 s each on 16 vCPUs (AMD EPYC).", "RPBE single point on a slab, with a search for lower electronic states, 2 runs (84 to 87 atoms): 19 to 29 s each on 16 vCPUs (AMD EPYC).", "rev-vdW-DF2 force constants of an adsorbate by finite differences in the DFT code (87 atoms): 228 s on 16 vCPUs (AMD EPYC)."]}